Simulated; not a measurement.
{"formula": "InGa3Bi", "space_group": "C2/m", "property": "Bader charges", "method": {"name": "r²SCAN, with Bader's analysis of the density", "program": "our DFT code", "known_error": "In our tests on over 100 crystals, our DFT code's and VASP's mean charges of an element differed by 0.01 e in the median, and by about 0.3 e at most, in perchlorates, where our DFT code's match a calculation with all the electrons."}, "notes": ["A Bader charge is not an oxidation state: in a salt it's usually smaller, and in an alloy it also counts how the atoms share the space.", "Our own script averages the atoms' charges, and gives any maximum of the density on a bond between two like atoms of a non-metal or metalloid to those atoms.", "Electrons between the atoms, as in an electride, count as an atom's unless the density has a maximum there.", "The values leave out spin–orbit coupling."], "caution": "The crystal's structure or ground state is in some doubt; see the notes after the results.", "values": {"mean_charges_e": {"In": 0.24, "Ga": -0.05, "Bi": -0.09}, "mean_basin_volumes_Å3": {"In": 26.7, "Ga": 19.7, "Bi": 33.0}}, "structure": {"cell": {"a": 16.373, "b": 4.609, "c": 6.666, "beta": 109.05}, "sites": [["In", "4i", 0.0766, 0, 0.3818], ["Ga", "4i", 0.1713, 0, 0.0528], ["Ga", "4i", 0.2467, 0, 0.7696], ["Ga", "4i", 0.3052, 0, 0.4427], ["Bi", "4i", 0.4402, 0, 0.1372]], "relaxed_in": "r²SCAN", "starting_structure": "a calculated one from the Alexandria database"}, "ground_state": {"method": "r²SCAN", "program": "our DFT code", "energy_above_hull_meV_per_atom": 136, "magnetic_order": "none"}, "notes_on_the_results": {"notes": ["The remaining notes are on the crystal's structure and ground state.", "The crystal's relaxation moved far from the starting structure."]}, "run_times": {"this_property": ["Our DFT code, r²SCAN single point with Bader charges (10 atoms, 432 k-points): 14 s on 16 vCPUs (AMD EPYC)."]}}